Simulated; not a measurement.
{"formula": "Ca2NiSn6", "space_group": "Amm2", "property": "surface energy and work function", "of": {"face": "(0 1 1)", "terminations": ["half a plane of Sn, with Sn at 0.53 Å and Ni at 0.75 Å beneath it as cut", "half a plane of Sn, with Sn at 0.64 Å and Ca at 1.17 Å beneath it as cut"]}, "method": {"name": "r²SCAN on a slab", "program": "dft", "known_error": "In our r²SCAN tests, work functions were 0.2 eV too low on average and up to 0.7 (37 faces of 16 crystals), and five elements' mean surface energies within 21% of measurement; compounds' are untested."}, "notes": ["The slab has no spin, so any moment that Ni would take up at the face is left out.", "The surface stress is rough: in our test on one face of a metal, it went from 0.8 to 1.9 N/m with the mesh and the thickness.", "The cut leaves half of one plane on each side, and a face that ends in a whole plane can have very different values.", "The cut breaks 11.1 Ca–Sn (3.28 to 3.43 Å), 10.2 Sn–Sn (2.85 to 3.14 Å), 3.7 Ca–Ni (3.43 Å) and 1.8 Ni–Sn (2.54 Å) bonds per nm², for the two new faces together.", "The slab's two sides differ, so its energy and stress are their means, and any pair of numbers is in the order of the terminations.", "The slab is bare and stoichiometric. A learned potential (PET-OMat) chose its cut and starting positions, from which r²SCAN relaxed it, with its middle held. A reconstruction may have been missed, and no other thickness was tried.", "The values leave out spin–orbit coupling.", "The remaining notes are on the crystal's structure and ground state.", "r²SCAN puts grey tin, the reference for Sn, about 0.1 eV per atom too far below white tin, the metal (against the real difference in Mehl et al., arXiv:2010.07168). So a metal's formation energy can be about 0.1 eV too high for each Sn atom, as our fit to measured intermetallics also finds, with a wide scatter. That changes its energy above the hull only where elemental Sn is a competing phase."], "caution": "Some of these results are doubtful; see the notes after them.", "structure": {"cell": {"a": 4.456, "b": 4.415, "c": 23.9}, "sites": [["Ca", "2a", 0, 0, 0], ["Ca", "2a", 0, 0, 0.3387], ["Ni", "2b", 0.5, 0, 0.5576], ["Sn", "2a", 0, 0, 0.6097], ["Sn", "2a", 0, 0, 0.7307], ["Sn", "2b", 0.5, 0, 0.1102], ["Sn", "2b", 0.5, 0, 0.2319], ["Sn", "2b", 0.5, 0, 0.454], ["Sn", "2b", 0.5, 0, 0.8785]], "relaxed_in": "r²SCAN", "starting_structure": "a calculated one from the Alexandria database", "slab": {"atoms": 54, "thickness_A": 13.0, "surface_cell": {"a": 4.46, "b": 24.3, "gamma": 90.0}}}, "values": {"mean_surface_energy_J_per_m2": 0.71, "work_function_eV": [4.25, 4.02], "mean_tensile_surface_stress_averaged_over_directions_N_per_m": 1.0, "outer_atoms_move_out_from_slab_middle_A": [{"Sn": -0.51}, {"Sn": 0.1}]}, "ground_state": {"method": "r²SCAN", "program": "dft", "energy_above_hull_meV_per_atom": 42, "magnetic_order": "none"}, "notes_on_the_results": {"notes": ["Relaxing forms new Ni–Sn bonds of 2.62 Å in place of severed ones.", "It moves Sn atoms by up to 3.0 Å, so the values are of a face that has rearranged, and may no longer end as it was cut.", "The final run, on a finer mesh than the relaxation's, leaves forces of up to 0.08 eV/Å, so the moves are rough.", "Another cut of this face gives 0.68 J/m², as the mean of its two sides."]}, "run_times": {"this_property": ["The learned potential PET-OMat, first guess at the structure, which DFT may not use (9 atoms): 8 s on 4 vCPUs (AMD EPYC).", "The learned potential PET-OMat, screening and relaxations of candidate slabs, 3 runs (at most 112 atoms): from 33 s (1 face) to 4.9 min (14 faces) on 16 vCPUs (AMD EPYC), summing to 6.5 min.", "r²SCAN relaxation in a fixed cell, 5 runs (cell with vacuum): from 11 s (9 atoms, 81 k-points, 5 steps) to 5.7 min (54 atoms, 18 k-points, 8 steps) on 16 vCPUs, summing to 13 min.", "r²SCAN single point (9 atoms, 169 k-points, cell with vacuum): 37 s on 4 vCPUs (AMD EPYC).", "r²SCAN single point, 8 runs: from 24 s (9 atoms, 1,014 k-points) to 4.9 min (54 atoms, 39 k-points, cell with vacuum) on 16 vCPUs, summing to 13 min.", "Together these used 8.6 vCPU-hours.", "These runs were for 5 cuts of its faces together."]}}